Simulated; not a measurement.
{"formula": "K2FePt2O6", "space_group": "C2/m", "property": "band gap", "method": {"name": "HSE06, without phonons or spin–orbit coupling, but for the values that name the coupling", "program": "dft", "known_error": "In our tests on 44 magnetic insulators of 3d metals, HSE06 missed the measured gap, mostly an edge of absorption, by 0.7 eV on average, and was usually too wide."}, "notes": ["Whether the gap is direct is judged in the zone of the magnetic cell, which is twice as large as the crystal's primitive cell and folds its bands.", "That is with the moments along c, and is only an estimate, since a magnet's band edges may be other states in the two methods.", "The remaining notes are on the crystal's structure and ground state.", "r²SCAN+U can choose the wrong magnetic order, or give one to a crystal that really has none."], "structure": {"cell": {"a": 5.449, "b": 9.471, "c": 6.215, "beta": 106.22}, "sites": [["K", "4g", 0, 0.1631, 0], ["Fe", "2c", 0, 0, 0.5], ["Pt", "4h", 0, 0.3341, 0.5], ["O", "4i", 0.2944, 0, 0.3311], ["O", "8j", 0.2249, 0.1726, 0.6664]], "relaxed_in": "r²SCAN+U (U = 2.5 eV on Fe)", "starting_structure": "a calculated one from the Alexandria database"}, "values": {"band_gap_eV": 1.72, "gap_type": "indirect, but nearly direct", "least_direct_gap_eV": 1.73, "band_gap_with_spin_orbit_eV": 1.77, "sizes_of_the_largest_moments_within_atomic_spheres_μB": {"Fe": 3.5}}, "ground_state": {"method": "r²SCAN+U", "program": "dft", "energy_above_hull_meV_per_atom": 39, "band_gap_eV": 1.11, "band_gap_with_spin_orbit_eV": 1.17, "magnetic_order": "antiferromagnetic"}, "notes_on_the_results": {"notes": ["The gap with spin–orbit coupling is HSE06's, plus the 0.05 eV that the coupling adds to the gap in r²SCAN+U on this structure."]}, "run_times": {"this_property": ["HSE06 single point with band energies (22 atoms, 36 k-points, bands at 6 k-points, spin-polarised): 2.4 min on 16 vCPUs (Intel Xeon)."]}}